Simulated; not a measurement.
{"formula": "BaSbO2I", "space_group": "Cmcm", "property": "electric field gradients and quadrupole couplings", "method": {"name": "r²SCAN+rVV10", "program": "dft", "known_error": "In our tests on 74 crystals, 83 quadrupole couplings of various elements lay typically 10% from the measured ones, and within 25% four times in five, though small ones can be far off."}, "notes": ["The gradients are for atoms at rest. Vzz is the tensor's principal value of largest size. A coupling is the size of eQVzz/h, for the isotope's tabulated quadrupole moment Q (Stone, IAEA, INDC(NDS)-0833, 2021).", "Spin–orbit coupling is left out, which can move the gradients at and beside Sb and I. In our tests it moved some heavy elements' by next to nothing, and Bi's in Bi₂Se₃ by over half.", "The remaining notes are on the crystal's structure and ground state.", "The gap in r²SCAN+rVV10 is typically 20 to 30% too narrow, by our tests."], "values": {"sites": {"Ba": {"Vzz_1e21_V_per_m2": -3.56, "asymmetry": 0.33, "isotope": "137Ba", "quadrupole_coupling_size_MHz": 20.3, "highest_NQR_line_MHz": 10.3}, "Sb": {"Vzz_1e21_V_per_m2": -26.1, "asymmetry": 0.31, "isotope": "121Sb", "quadrupole_coupling_size_MHz": 342, "highest_NQR_line_MHz": 101}, "O": {"Vzz_1e21_V_per_m2": 6.62, "asymmetry": 0.67, "isotope": "17O", "quadrupole_coupling_size_MHz": 4.1, "highest_NQR_line_MHz": 1.14}, "I": {"Vzz_1e21_V_per_m2": 8.18, "asymmetry": 0.28, "Vzz_axis": "along b", "isotope": "127I", "quadrupole_coupling_size_MHz": 136, "highest_NQR_line_MHz": 40.2}}}, "structure": {"cell": {"a": 6.032, "b": 14.195, "c": 5.642}, "sites": [["Ba", "4c", 0, 0.1075, 0.25], ["Sb", "4c", 0, 0.4369, 0.25], ["O", "8e", 0.2875, 0, 0], ["I", "4c", 0, 0.75, 0.25]], "relaxed_in": "r²SCAN+rVV10", "starting_structure": "a calculated one, made by putting other elements into a structure from the Materials Project or the Crystallography Open Database and relaxing it with the learned potential PET-OMat"}, "ground_state": {"method": "r²SCAN+rVV10", "program": "dft", "energy_above_hull_meV_per_atom": 0, "magnetic_order": "none"}, "notes_on_the_results": {"notes": ["By Löwdin's projections, I's p orbital along the axis of Vzz holds 1.77 electrons, and the two across it 1.80 each on average. These counts move charge from anions to cations, so they compare only between sites with like neighbours, and to about 0.03 electron. In our tests an imbalance of under 0.2 electron followed the gradient poorly."]}, "run_times": {"this_property": ["r²SCAN+rVV10 single point with electric field gradients (10 atoms, 160 k-points): 34 s on 4 vCPUs (Intel Xeon).", "r²SCAN+rVV10 single point (10 atoms, 160 k-points): 51 s on 4 vCPUs (Intel Xeon).", "Together these used 5.7 vCPU-minutes."]}}